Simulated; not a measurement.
{"material": "amorphous SiO₂/largely crystalline HfO₂ with an oxide layer of 75% Y and 25% Mo", "family": "dipole layers between amorphous silica and largely crystalline hafnia", "design": {"dopant": "Y", "codopant": "Mo", "share": 25}, "added_cations_1e14_per_cm2": {"Mo": 1.81, "Y": 5.44}, "method": "Learned potentials made this structure. NEP89 quenched the two films, and PET-MAD relaxed them, and then, with every mass set to 25 u, melted the middle of the stack at 5000 K, held it at 3200 K for 4.5 ps, cooled it to 1400 K in 9 ps and then to 100 K, and relaxed it. r²SCAN at 500 eV (PAW, Γ point, dipole correction) then relaxed it for up to 12 steps, towards 0.12 eV/Å. Atoms tagged 0 stayed where the potentials put them, and those tagged 2 moved as one body. The undoped stacks' and crystalline oxides' values were calculated beforehand in the DFT code, with the same PAW files. A threshold shift is the vacuum step of a blank, which is the same stack with a layer of HfO₂, less this stack's.", "check_against_measurements": "This method missed its check: for six elements, differences between mean shifts were 0.32 V off, where 0.25 was allowed and predicting no change gives 0.44. That supports a large change's direction, and not its size. The other quantities are unchecked. No measured shift was compared for Mo. Measured with Y alone, in other stacks: −0.14 V for 0.1 nm of its oxide, and −0.22 V for 0.7 nm (Zheng et al., IEEE Transactions on Electron Devices, 2022).", "limits": "There is no silicon channel, gate metal or fixed charge, and the layer was put at the interface by hand. The potentials have no explicit long-range electrostatics. PET-MAD's energies favour large dipoles more than r²SCAN's do, so it probably exaggerates differences between layers. The slab's free faces can set its gap. The melt's height is fixed by an assumed volume for each oxide, which the added thickness mostly repeats.", "note": "This is one small glass. Its step scatters from glass to glass by 0.6 to 1.2 V, depending on the layer, so only the mean of many is a prediction. A state's shares are as the DFT code divides it among the atoms, and another division would give other shares.", "zero_of_the_shifts": "The blank only adds HfO₂ to HfO₂, which should shift nothing, yet its vacuum step lies 0.26 ± 0.05 V from that of the stack with no layer, for an unknown cause. So the zero of these shifts is unsure by about that much, and those from the blank were mostly more negative than the measured ones.", "threshold_shift_of_all_cells_V": {"mean": -0.419, "standard_error": 0.08, "cells": 128, "mean_from_the_stack_with_no_layer": -0.154}, "r2SCAN": {"vacuum_step_hafnia_less_silica_eV": -2.173, "slab_gap_eV": 2.739, "highest_filled_state_shares": {"O": 0.95, "Si": 0.03, "Hf": 0.0, "Y": 0.02, "Mo": 0.0}, "lowest_empty_state_shares": {"O": 0.37, "Si": 0.0, "Hf": 0.04, "Y": 0.02, "Mo": 0.58}, "threshold_shift_V": 0.528, "largest_force_left_eV_per_angstrom": 0.454, "dopants": {"Mo": {"effective_coordination_number": 4.12, "oxygen_bond_angstrom": 1.811, "share_of_its_oxygens_on_Si": 0.0, "share_of_its_oxygens_on_Hf": 0.44}, "Y": {"effective_coordination_number": 5.24, "oxygen_bond_angstrom": 2.264, "share_of_its_oxygens_on_Si": 0.43, "share_of_its_oxygens_on_Hf": 0.35}}, "Si_O_Si_bridges": 43, "oxygens_on_one_Si": 10, "O_O_bonds": 0}, "structure_from_the_learned_potentials": {"cell_angstrom": [10.5, 10.5, 29.0], "elements": "O Si Si O O Si Si O O Si O O Si O O O O O Si O O O O O O O O O Si O O Si O O O Si Si O O O Si O O O Si O O Si O O Si Si Si O Si O O O O Si O O Si Si Si O Si Si O O O O O O Hf O Hf Hf O O O O Hf Hf O Hf O O O O O O Hf Hf O O Hf Hf O O Hf O O Hf Hf O O O O Hf Hf O O Hf O O Hf O O O O O Hf O O Hf O Hf O Hf O O O O Hf O O O Hf O O O O Hf Y O O O Y Y O O Mo Mo O O O O O O Y Y Y O O O O", "tags": "01110100000101101000111101010101000000001111011110100011100101011101100111221122212122111222121122112212222111121121112212121211122222121122112111111111111111111111111", "positions_angstrom": [[0.079, 10.281, 7.385], [6.923, 3.822, 14.892], [7.004, 5.259, 12.487], [8.554, 5.582, 12.417], [1.404, 2.57, 7.181], [6.982, 2.706, 8.908], [5.028, 10.358, 6.749], [2.867, 2.865, 5.071], [10.083, 4.404, 7.405], [9.795, 4.608, 5.793], [2.537, 8.238, 8.153], [8.459, 3.162, 9.522], [1.362, 2.436, 5.56], [4.866, 0.025, 16.293], [4.985, 1.777, 12.272], [9.0, 10.304, 5.226], [7.066, 9.096, 18.157], [5.268, 10.115, 8.328], [1.043, 3.939, 7.981], [8.203, 4.44, 5.442], [8.552, 9.559, 9.387], [5.941, 6.068, 11.513], [10.256, 2.544, 11.693], [0.623, 9.004, 9.761], [4.459, 1.349, 6.446], [0.896, 0.004, 11.87], [0.972, 0.906, 5.169], [4.161, 0.137, 10.388], [0.024, 10.211, 5.748], [1.129, 5.303, 12.278], [4.045, 9.175, 6.216], [5.43, 3.082, 11.448], [6.815, 3.069, 7.225], [0.403, 8.743, 5.226], [2.076, 5.134, 7.586], [9.358, 0.05, 8.437], [3.682, 5.298, 7.808], [0.218, 3.483, 5.033], [10.279, 6.094, 5.343], [7.656, 1.917, 5.106], [4.445, 5.614, 10.956], [1.239, 7.976, 12.115], [6.636, 5.296, 14.141], [0.678, 3.545, 9.513], [0.621, 7.326, 5.966], [4.138, 5.51, 9.355], [4.195, 4.15, 11.637], [5.638, 10.495, 9.819], [6.483, 9.45, 10.784], [2.228, 7.192, 5.756], [0.3, 9.039, 11.358], [4.264, 2.882, 5.917], [7.805, 0.562, 5.971], [8.265, 0.832, 7.516], [0.596, 1.44, 12.627], [6.71, 1.208, 9.531], [5.792, 3.378, 9.829], [6.435, 10.212, 5.967], [4.238, 3.925, 7.174], [1.732, 6.531, 11.49], [4.31, 6.599, 7.054], [1.286, 6.552, 9.897], [3.308, 7.849, 6.765], [9.922, 2.625, 10.036], [1.146, 7.774, 8.831], [10.042, 1.128, 9.47], [7.058, 3.302, 5.654], [8.086, 9.752, 10.979], [3.356, 6.644, 11.548], [5.545, 3.432, 5.038], [0.199, 7.421, 7.551], [8.224, 0.514, 11.964], [9.549, 7.318, 20.31], [6.839, 7.42, 20.209], [4.092, 3.862, 22.441], [0.21, 3.865, 23.916], [5.712, 9.22, 19.853], [3.087, 7.619, 18.602], [5.508, 5.617, 21.959], [2.978, 5.612, 22.153], [2.652, 0.36, 23.964], [4.363, 9.128, 18.298], [6.756, 2.111, 23.542], [0.286, 5.513, 19.73], [8.229, 5.612, 22.154], [6.757, 9.11, 23.542], [9.745, 2.578, 18.074], [2.46, 1.078, 16.126], [4.407, 2.12, 18.329], [7.901, 7.36, 23.966], [5.461, 3.865, 23.914], [5.505, 2.115, 21.956], [3.01, 3.703, 18.715], [1.507, 9.109, 23.543], [7.21, 1.997, 18.26], [9.481, 3.874, 20.281], [1.506, 5.611, 23.544], [4.093, 7.362, 22.443], [8.233, 3.044, 14.374], [10.321, 1.216, 14.02], [1.506, 2.111, 23.542], [0.211, 0.364, 23.915], [1.546, 3.919, 20.166], [9.344, 3.862, 22.442], [9.343, 7.363, 22.442], [0.21, 7.366, 23.918], [0.256, 2.116, 21.958], [2.106, 1.919, 12.982], [9.87, 0.401, 20.028], [8.143, 7.375, 18.708], [5.597, 5.691, 19.86], [2.979, 9.111, 22.154], [6.67, 6.007, 18.111], [8.087, 3.898, 18.27], [7.902, 0.36, 23.964], [1.842, 1.856, 18.605], [8.293, 0.227, 18.256], [4.33, 3.863, 20.307], [2.651, 7.358, 23.966], [2.978, 2.113, 22.153], [1.918, 9.525, 18.642], [8.228, 9.112, 22.154], [3.314, 0.459, 17.848], [2.652, 3.861, 23.967], [5.203, 7.581, 15.859], [9.342, 0.362, 22.441], [4.402, 0.372, 20.284], [5.797, 2.026, 19.823], [1.495, 7.198, 19.747], [4.092, 0.362, 22.441], [5.46, 0.366, 23.915], [0.258, 5.616, 21.959], [8.229, 2.113, 22.152], [5.46, 7.365, 23.917], [0.347, 8.983, 19.784], [0.257, 9.115, 21.958], [9.237, 8.754, 11.658], [1.358, 4.933, 17.916], [6.757, 5.611, 23.543], [5.507, 9.115, 21.959], [4.293, 7.434, 20.31], [6.778, 3.959, 19.802], [7.902, 3.861, 23.966], [0.278, 2.308, 19.822], [3.253, 2.896, 14.754], [6.766, 3.666, 12.175], [2.452, 6.998, 16.756], [6.847, 9.572, 14.499], [5.127, 5.42, 16.397], [3.437, 0.253, 12.256], [0.281, 5.969, 15.253], [5.43, 3.211, 14.994], [1.762, 5.434, 16.033], [5.262, 9.219, 15.174], [4.096, 9.362, 13.852], [9.557, 8.916, 18.302], [8.888, 0.56, 16.368], [7.222, 4.247, 16.449], [3.338, 3.983, 16.714], [9.273, 5.65, 18.337], [10.101, 4.571, 13.482], [0.344, 1.738, 16.25], [8.162, 0.848, 14.097], [3.035, 5.334, 14.762], [4.081, 5.691, 18.455], [6.976, 0.313, 20.049], [1.06, 3.563, 15.283]]}, "structure_after_r2SCAN": {"cell_angstrom": [10.5, 10.5, 29.0], "elements": "O Si Si O O Si Si O O Si O O Si O O O O O Si O O O O O O O O O Si O O Si O O O Si Si O O O Si O O O Si O O Si O O Si Si Si O Si O O O O Si O O Si Si Si O Si Si O O O O O O Hf O Hf Hf O O O O Hf Hf O Hf O O O O O O Hf Hf O O Hf Hf O O Hf O O Hf Hf O O O O Hf Hf O O Hf O O Hf O O O O O Hf O O Hf O Hf O Hf O O O O Hf O O O Hf O O O O Hf Y O O O Y Y O O Mo Mo O O O O O O Y Y Y O O O O", "tags": "01110100000101101000111101010101000000001111011110100011100101011101100111221122212122111222121122112212222111121121112212121211122222121122112111111111111111111111111", "positions_angstrom": [[0.079, 10.281, 7.385], [6.728, 4.641, 14.508], [7.112, 5.729, 11.97], [8.639, 6.005, 11.694], [1.404, 2.57, 7.181], [6.938, 2.767, 8.869], [5.028, 10.358, 6.749], [2.867, 2.865, 5.071], [10.083, 4.404, 7.405], [9.795, 4.608, 5.793], [2.537, 8.238, 8.153], [8.412, 3.232, 9.443], [1.362, 2.436, 5.56], [4.759, 1.237, 16.231], [5.179, 2.1, 12.279], [9.0, 10.304, 5.226], [6.515, 10.061, 17.586], [5.268, 10.115, 8.328], [1.043, 3.939, 7.981], [8.203, 4.44, 5.442], [8.518, 9.591, 9.387], [5.946, 6.401, 11.05], [10.101, 2.719, 11.596], [0.603, 9.086, 9.768], [4.459, 1.349, 6.446], [0.835, 0.176, 11.906], [0.972, 0.906, 5.169], [4.152, 0.326, 10.432], [0.024, 10.211, 5.748], [1.33, 5.37, 12.256], [4.045, 9.175, 6.216], [5.505, 3.387, 11.375], [6.815, 3.069, 7.225], [0.403, 8.743, 5.226], [2.076, 5.134, 7.586], [9.358, 0.05, 8.437], [3.682, 5.298, 7.808], [0.218, 3.483, 5.033], [10.279, 6.094, 5.343], [7.656, 1.917, 5.106], [4.423, 5.871, 10.851], [1.158, 8.071, 12.118], [6.83, 6.015, 13.585], [0.67, 3.562, 9.502], [0.621, 7.326, 5.966], [4.015, 5.543, 9.343], [4.268, 4.449, 11.67], [5.599, 10.577, 9.811], [6.449, 9.558, 10.797], [2.228, 7.192, 5.756], [0.273, 9.196, 11.373], [4.264, 2.882, 5.917], [7.805, 0.562, 5.971], [8.265, 0.832, 7.516], [0.498, 1.68, 12.532], [6.652, 1.29, 9.489], [5.746, 3.499, 9.74], [6.435, 10.212, 5.967], [4.238, 3.925, 7.174], [1.762, 6.688, 11.469], [4.31, 6.599, 7.054], [1.258, 6.634, 9.909], [3.308, 7.849, 6.765], [9.856, 2.688, 9.952], [1.123, 7.841, 8.83], [10.009, 1.172, 9.448], [7.058, 3.302, 5.654], [8.049, 9.888, 10.96], [3.377, 6.919, 11.47], [5.545, 3.432, 5.038], [0.199, 7.421, 7.551], [8.154, 0.734, 11.83], [8.994, 8.342, 19.83], [6.279, 8.445, 19.689], [3.495, 4.9, 21.937], [-0.387, 4.903, 23.412], [5.139, 10.186, 19.346], [2.538, 8.582, 18.051], [4.911, 6.655, 21.454], [2.381, 6.65, 21.649], [2.055, 1.399, 23.46], [3.858, 10.04, 17.698], [6.159, 3.149, 23.038], [-0.216, 6.548, 19.242], [7.632, 6.65, 21.65], [6.16, 10.148, 23.038], [9.36, 3.729, 17.582], [2.188, 2.026, 15.726], [3.964, 3.238, 17.9], [7.304, 8.398, 23.461], [4.864, 4.903, 23.41], [4.908, 3.153, 21.452], [2.499, 4.729, 18.231], [0.91, 10.148, 23.039], [6.833, 3.021, 17.918], [8.93, 4.915, 19.792], [0.91, 6.649, 23.04], [3.496, 8.4, 21.939], [8.029, 3.708, 14.199], [10.16, 1.634, 13.902], [0.91, 3.149, 23.038], [-0.386, 1.403, 23.411], [1.012, 4.942, 19.681], [8.747, 4.9, 21.938], [8.746, 8.402, 21.938], [-0.387, 8.404, 23.414], [-0.341, 3.154, 21.454], [1.994, 2.279, 12.754], [9.328, 1.433, 19.495], [7.638, 8.352, 18.226], [5.058, 6.672, 19.388], [2.382, 10.149, 21.65], [6.285, 6.818, 17.756], [7.629, 4.938, 17.914], [7.305, 1.399, 23.46], [1.362, 2.867, 18.13], [7.797, 1.192, 17.836], [3.754, 4.952, 19.844], [2.054, 8.397, 23.462], [2.381, 3.152, 21.648], [1.436, 10.544, 18.199], [7.632, 10.15, 21.65], [2.937, 1.494, 17.443], [2.056, 4.899, 23.463], [5.004, 8.373, 15.88], [8.745, 1.401, 21.936], [3.822, 1.357, 19.717], [5.327, 3.042, 19.361], [0.958, 8.225, 19.242], [3.495, 1.401, 21.937], [4.863, 1.404, 23.41], [-0.339, 6.654, 21.455], [7.632, 3.151, 21.648], [4.863, 8.403, 23.413], [-0.154, 10.007, 19.29], [-0.34, 10.153, 21.454], [9.209, 8.961, 11.699], [0.941, 5.994, 17.441], [6.16, 6.649, 23.039], [4.91, 10.153, 21.455], [3.72, 8.463, 19.799], [6.235, 4.936, 19.438], [7.306, 4.899, 23.462], [-0.228, 3.346, 19.312], [2.874, 3.902, 14.142], [6.862, 4.094, 11.921], [1.85, 8.077, 16.212], [6.652, 10.368, 14.643], [4.77, 6.238, 15.949], [3.496, 0.695, 12.307], [-0.056, 6.719, 14.658], [5.127, 4.288, 14.527], [1.41, 6.419, 15.56], [5.138, 10.139, 15.492], [3.963, 10.14, 14.17], [9.032, 9.89, 17.845], [8.54, 1.516, 16.071], [6.894, 5.185, 16.035], [2.861, 4.941, 16.216], [8.842, 6.71, 17.835], [9.911, 5.046, 13.13], [0.047, 2.628, 15.935], [7.924, 1.508, 13.819], [2.768, 6.388, 14.376], [3.606, 6.694, 17.934], [6.405, 1.247, 19.573], [0.754, 4.344, 14.831]]}, "run_times": ["melt and quench of 2 cells with the learned potential PET-MAD, 64 runs (167 atoms): 3,238 to 5,527 s each on 4 vCPUs (AMD EPYC, Intel Xeon).", "r²SCAN relaxation, 128 runs (167 atoms): 131 to 953 s each on 16 vCPUs (AMD EPYC, Intel Xeon).", "HSE06 single point, 4 runs (167 atoms): 482 to 805 s each on 16 vCPUs (AMD EPYC, Intel Xeon)."]}